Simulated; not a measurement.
{"formula": "Y6BiAs4", "space_group": "Cmcm", "property": "Bader charges", "method": {"name": "r²SCAN+rVV10, with Bader's analysis of the density", "program": "our DFT code", "known_error": "In our tests on over 100 crystals, our DFT code's and VASP's mean charges of an element differed by 0.01 e in the median, and by about 0.3 e at most, in perchlorates, where our DFT code's match a calculation with all the electrons."}, "notes": ["Sites are numbered by element in the order of the structure's list, and are given only where an element's atoms differ by 0.05 e or more.", "A Bader charge is not an oxidation state: in a salt it's usually smaller, and in an alloy it also counts how the atoms share the space.", "Our own script averages the atoms' charges, and gives any maximum of the density on a bond between two like atoms of a non-metal or metalloid to those atoms.", "Electrons between the atoms, as in an electride, count as an atom's unless the density has a maximum there.", "The values leave out spin–orbit coupling."], "values": {"mean_charges_e": {"Y": 1.62, "Bi": -1.87, "As": -1.96}, "charges_of_unlike_sites_e": {"Y1": 1.77, "Y2": 1.51, "Y3": 1.76, "Y4": 1.46, "As1": -1.99, "As2": -1.93}, "mean_basin_volumes_Å3": {"Y": 18.0, "Bi": 47.3, "As": 33.9}}, "structure": {"cell": {"a": 4.15, "b": 13.471, "c": 20.799}, "sites": [["Y", "4a", 0, 0, 0], ["Y", "4c", 0, 0.1626, 0.25], ["Y", "8f", 0, 0.2723, 0.5815], ["Y", "8f", 0, 0.4617, 0.1611], ["Bi", "4c", 0, 0.8367, 0.25], ["As", "8f", 0, 0.0936, 0.1239], ["As", "8f", 0, 0.3633, 0.0428]], "relaxed_in": "r²SCAN+rVV10", "starting_structure": "a calculated one from the Alexandria database"}, "ground_state": {"method": "r²SCAN+rVV10", "program": "our DFT code", "energy_above_hull_meV_per_atom": 0, "magnetic_order": "none"}, "run_times": {"this_property": ["Our DFT code, r²SCAN+rVV10 single point with Bader charges (22 atoms, 160 k-points): 57 s on 16 vCPUs (Intel Xeon)."]}}